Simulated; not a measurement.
{"formula": "ZnBr2", "space_group": "I4_1/acd", "property": "point defect", "of": {"defect": "Cu on Zn's site"}, "method": {"name": "DD-RSH-CAM supercell at one k-point, with the atoms held where r²SCAN+rVV10 left them after a search in PBEsol, and corrected for its size", "program": "VASP 6.6.1, with our DFT code for the band gap and the permittivities, and pydefect 0.10.1 for the correction", "known_error": "Only four levels of V to Ni in semiconductors were checked, which were 0.5 eV from measured ones on average and up to 1.2."}, "notes": ["Charges from +3 to −3 were calculated, in a supercell of 48 atoms whose images lie 11.2 Å apart. There, at one mean-value k-point, away from Γ, VASP relaxed 22 defect structures with PBEsol, and then, with r²SCAN+rVV10, the best at each charge that the defect held. A relaxation stops, often at its first step in the second functional, once it is predicted to gain under 4 meV more in the first or 8 meV in the second, and that gain is counted. One that runs out of steps may have up to 50 meV left. The size correction (after Kumagai and Oba) uses a static permittivity of 4.9 to 5.4 by axis.", "VASP then ran DD-RSH-CAM on four of the defect's structures and on the perfect cell, with the atoms held. Those are the states that were stable in r²SCAN or might become so, with any other spin that lay lowest in PBEsol but that neither of the two could hold, and the hybrid hasn't tested any other charge. The valence-band top is the perfect cell's highest level, moved by r²SCAN's step from its k-point to the true top, and the gap of 6.2 eV is DD-RSH-CAM's by our DFT code. DD-RSH-CAM's share of exact exchange falls from 100% at short range to 29% at long range, which is the inverse of the crystal's electronic permittivity, and is half way between at 0.4 Å.", "Where Cu has a partly filled d or f shell, its levels are less sure, since its structures and spins come from semilocal functionals, and a hybrid too can misplace such a shell.", "Only the nearest neighbours are listed, so longer bonds may be left out.", "The remaining notes are on the crystal's structure and ground state.", "The gap of a halide in r²SCAN+rVV10 is typically 25 to 35% too narrow, by our tests."], "caution": "Some of these results are doubtful; see the notes after them.", "values": {"host_band_gap_eV": 6.15, "stable_charges": [0, -1], "transition_levels": [{"charges": "0/-1", "above_valence_band_eV": 3.88, "below_conduction_band_eV": 2.28}]}, "structure": {"origin_choice": 2, "cell": {"a": 11.204, "c": 21.837}, "sites": [["Zn", "32g", 0.1159, 0.1244, 0.3128], ["Br", "16d", 0, 0.25, 0.0042], ["Br", "16e", 0.2429, 0, 0.25], ["Br", "32g", 0.0082, -0.0015, 0.8755]], "relaxed_in": "r²SCAN+rVV10", "starting_structure": "a measured one from the Crystallography Open Database"}, "ground_state": {"method": "r²SCAN+rVV10", "program": "our DFT code", "energy_above_hull_meV_per_atom": 0, "magnetic_order": "none"}, "notes_on_the_results": {"notes": ["As the Fermi level rises through the gap, the defect's charge goes from 0 to −1. (0/−1) lies 3.88 eV above the valence-band top and 2.28 eV below the conduction-band bottom. No positive state was found to be stable in the gap.", "Counting from the valence-band top, the study from r²SCAN+rVV10's energies, in HSE06's gap of 4.5 eV, has (+1/0) at 0.36 eV; (0/−1) at 2.06 eV. That puts (+1/0) 4.16 eV and (0/−1) 2.45 eV below HSE06's conduction-band bottom.", "At a charge of −1, it has 4 Br at 2.42 Å, where Zn had 4 Br at 2.41 Å. At a charge of 0, with one unpaired electron and 94% of the atoms' spin on one Cu, it has 4 Br at 2.36 to 2.42 Å, where Zn had 4 Br at 2.41 Å.", "In DD-RSH-CAM some of the charge is in a band at a charge of +3 and +1, so those are left out.", "These further numbers aren't settled. A state at a charge of +1 isn't counted, since some of the charge is in a band. If it is counted, then by DD-RSH-CAM's own states, at +3, +1, 0 and −1, (+1/0) lies 0.25 eV above the valence-band top. The energy of so spread a hole depends on the cell. At its one k-point, the perfect crystal's highest filled level lies 0.04 eV below the valence-band top, and the hole gains up to 0.46 eV by exchange with itself.", "Another form of this crystal is 1 meV per atom lower, so this one may be unstable to a distortion that this supercell can't hold."]}, "run_times": {"this_property": ["Our DFT code, r²SCAN DFPT permittivity and Born charges with their ground state (48 atoms, 2×2×2 k-mesh, further k-points of its own for the field's response): 49 s on 16 vCPUs (AMD EPYC).", "Our DFT code, RPA@r²SCAN dielectric matrix at one q-point with its ground state (48 atoms, 1 k-point, 5,718 empty bands, 100 eV screening cutoff): 32 min on 16 vCPUs (Intel Xeon).", "Our DFT code, DD-RSH-CAM single point (48 atoms, 9 k-points): 6.7 min on 32 vCPUs (Intel Xeon).", "Our DFT code, r²SCAN single point (48 atoms, 2×2×2 k-mesh): 24 s on 4 vCPUs (AMD EPYC).", "Our DFT code, r²SCAN single point (48 atoms, 32 k-points): 14 s on 16 vCPUs (AMD EPYC).", "Our DFT code, r²SCAN single point with band energies, 3 runs (48 atoms): from 7 s (2×2×2 k-mesh, bands at 3 k-points) to 24 s (2×2×2 k-mesh, bands at 20 k-points) on 16 vCPUs (AMD EPYC), summing to 40 s.", "Our DFT code, HSE06 single point (48 atoms, 9 k-points): 2.9 min on 32 vCPUs (Intel Xeon).", "Our DFT code, r²SCAN DFPT Γ-point phonons, permittivity and Born charges with their ground state (48 atoms, 2×2×2 k-mesh, further k-points of its own for the field's response): 82 s on 16 vCPUs (AMD EPYC).", "pydefect, finite-size charge corrections, 26 runs: 2 to 3 s each on 4 vCPUs, summing to 54 s.", "Its runs, timed or not, include those on the perfect crystal, and the semilocal search for the defect's structures."]}}